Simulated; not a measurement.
{"formula": "K2MgH4", "space_group": "I4/mmm", "property": "point defect", "of": {"defect": "Sc on Mg's site"}, "method": {"name": "HSE06 supercell at one k-point, with the atoms held where r²SCAN left them after a search in PBEsol, and corrected for its size", "program": "VASP 6.6.1, with our DFT code for the band gap and the permittivities, and pydefect 0.10.1 for the correction"}, "notes": ["Charges from +1 to −3 were calculated, in a supercell of 63 atoms whose images lie 10.9 Å apart. There, at one mean-value k-point, away from Γ, VASP relaxed 20 defect structures with PBEsol, and then, with r²SCAN, the best at each charge that the defect held. A relaxation stops, often at its first step in the second functional, once it is predicted to gain under 4 meV more in the first or 8 meV in the second, and that gain is counted. One that runs out of steps may have up to 50 meV left. The size correction (after Kumagai and Oba) uses a static permittivity of 6.4 to 7.6 by axis.", "Where Sc has a partly filled d or f shell, its levels are less sure, since its structures and spins come from semilocal functionals, and a hybrid too can misplace such a shell.", "Each charge's spin was chosen at a k-point that splits degenerate levels, and in PBEsol unless another came close there, so a higher one may be the true one. Only the nearest neighbours are listed, so longer bonds may be left out.", "The remaining notes are on the crystal's structure and ground state.", "The gap in r²SCAN is typically 20 to 30% too narrow, by our tests."], "caution": "Some of these results are doubtful; see the notes after them.", "structure": {"cell": {"a": 4.009, "c": 13.529}, "sites": [["K", "4e", 0, 0, 0.3558], ["Mg", "2a", 0, 0, 0], ["H", "4c", 0, 0.5, 0], ["H", "4e", 0, 0, 0.1479]], "relaxed_in": "r²SCAN", "starting_structure": "a measured one, of the deuterated compound, from the Crystallography Open Database"}, "values": {"host_band_gap_eV": 4.51, "stable_charges": [1, 0, -1], "transition_levels": [{"charges": "+1/0", "above_valence_band_eV": 2.93, "below_conduction_band_eV": 1.58}, {"charges": "0/-1", "above_valence_band_eV": 4.46, "below_conduction_band_eV": 0.05}]}, "ground_state": {"method": "r²SCAN", "program": "our DFT code", "energy_above_hull_meV_per_atom": 0, "magnetic_order": "none"}, "notes_on_the_results": {"notes": ["VASP then ran HSE06 on three of the defect's structures and on the perfect cell, with the atoms held. Those are the states that were stable in r²SCAN or might become so, with any other spin that lay lowest in PBEsol but that neither of the two could hold, and the hybrid hasn't tested any other charge. The valence-band top is the perfect cell's highest level, moved by r²SCAN's step from its k-point to the true top, and the gap of 4.5 eV is HSE06's by our DFT code.", "As the Fermi level rises through the gap, the defect's charge goes from +1 to 0, then −1. (+1/0) lies 2.93 eV above the valence-band top and 1.58 eV below the conduction-band bottom. (0/−1) lies 4.46 eV above the valence-band top and 0.05 eV below the conduction-band bottom.", "Counting from the valence-band top, the study from r²SCAN's energies, in the same gap, has (+1/0) at 2.89 eV; (0/−1) at 4.33 eV.", "At a charge of +1, it has 6 H at 1.98 Å, where Mg had 6 H at 2.00 Å. At a charge of 0, with one unpaired electron and 82% of the atoms' spin on one Sc, it has 6 H at 2.05 to 2.11 Å, where Mg had 6 H at 2.00 Å. At a charge of −1, with two unpaired electrons and 65% of the atoms' spin on one Sc, it has 6 H at 2.08 to 2.14 Å, where Mg had 6 H at 2.00 Å.", "The level (0/−1) lies so near the conduction-band bottom that the charge −1 may not be stable. HSE06 often makes so wide a gap too narrow, by a few tenths of an eV or, in the widest, by over 2 eV, so levels may lie further from one edge or both than is given, and one just inside the true gap may be missed."], "on_the_method": {"known_error": "Twenty donors' levels were 0.13 eV from measured ones on average, but the eight deeper than 0.1 eV were 0.3 off and the worst 1.2."}}, "run_times": {"this_property": ["Our DFT code, r²SCAN single point (7 atoms, 100 k-points): 4 s on 4 vCPUs (AMD EPYC).", "Our DFT code, HSE06 single point with band energies (7 atoms, 75 k-points, bands at 5 k-points): 17 s on 16 vCPUs (AMD EPYC).", "Our DFT code, r²SCAN single point with band energies (7 atoms, 147 k-points, bands at 4 k-points): 4 s on 4 vCPUs (AMD EPYC).", "Our DFT code, r²SCAN DFPT Γ-point phonons, permittivity and Born charges with their ground state (7 atoms, 100 k-points, further k-points of its own for the field's response): 17 s on 4 vCPUs (AMD EPYC).", "pydefect, finite-size charge corrections, 25 runs: 2 to 4 s each on 4 vCPUs, summing to 64 s.", "Its runs, timed or not, include those on the perfect crystal, and the semilocal search for the defect's structures."]}}